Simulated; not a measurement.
{"formula": "Cs2AgCeBr6", "space_group": "Fm-3m", "property": "magnetic ground state among collinear orders", "method": {"name": "r²SCAN+U (U = 1 eV on Ce)", "program": "dft", "known_error": "On oxides and halides of Ce and uranium we have tested it on only two measured magnets, which are too few to give its error."}, "notes": ["The moments are spins alone, and a site's is that within a sphere whose radius is about 0.4 of its atom's shortest bond.", "In our tests on UO₂, CeO₂ and CeF₃, the gap in r²SCAN+U was about 1 to 3 eV too narrow (against the measured gaps in Chen and Kaltsoyannis, J. Phys. Chem. C 126, 11426, 2022; Lukens et al., Chemical Science, 2023; and Itoh et al., Journal of Luminescence, 2009)."], "caution": "Some of these results are doubtful; see the notes after them.", "values": {"magnetic_order": "ferromagnetic", "kind_of_order_is_decided_in_this_method": false, "net_moment_μB_per_formula_unit": 1.0, "magnetisation_T": 0.031, "site_moments_μB": {"Ce": 1.01}, "list_of_orders": [{"order": "spins opposed in half of the Ce–Ce pairs at 8.11 Å", "energy_meV_per_magnetic_atom": -0.1}, {"order": "spins opposed in 2/3 of the Ce–Ce pairs at 8.11 Å", "energy_meV_per_magnetic_atom": 0.0}, {"order": "parallel spins", "energy_meV_per_magnetic_atom": 0}, {"order": "no moments", "energy_meV_per_magnetic_atom": 982}]}, "structure": {"cell": {"a": 11.468}, "sites": [["Cs", "8c", 0.25, 0.25, 0.25], ["Ag", "4a", 0, 0, 0], ["Ce", "4b", 0.5, 0.5, 0.5], ["Br", "24e", 0.2477, 0, 0]], "relaxed_in": "r²SCAN+U (U = 1 eV on Ce)", "starting_structure": "a calculated one from the Materials Project"}, "ground_state": {"method": "r²SCAN+U", "program": "dft", "energy_above_hull_meV_per_atom": 6}, "notes_on_the_results": {"notes": ["By their coarse meshes of k-points, the list's energies can be several meV off.", "The magnetic order is undecided, since the lowest states are too close to rank with confidence. One of them has opposed spins and no net moment, and the values are for another. The spins lie 8.1 Å or more apart and hardly couple, so they would be paramagnetic at all but the lowest temperatures.", "No state is clearly lower than this one, of those found from four collinear starts. The list's distances and energies, per Ce, are from rougher runs with fewer k-points, on the structure relaxed from parallel spins. With the full k-points, and relaxed only where that promised a gain, the best other state lies 0.1 meV per Ce lower. That is so slight that parallel spins are shown by convention. In the list, the state at +982 is a metal.", "The electrons with a U may settle in several states, and this is the lowest that a search found in this cell. The moment on Ce is the spin alone, without the orbital moment, which opposes the spin and is usually larger. A run that starts from free atoms' orbitals, with high parallel spins, ends instead in a metal. That lies 53 meV per atom above the lowest state that a search of the orbitals finds, with both on a starting guess that a learned potential had relaxed and DFT hadn't."]}}